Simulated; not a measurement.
{"formula": "Ag2Au6Ge", "space_group": "Cmmm", "property": "relaxed structure and formation energy", "method": {"name": "r²SCAN", "program": "dft", "known_error": "On alloys and other crystals with few anions or none in our tests, it missed measured formation enthalpies by 0.05 eV per atom and volumes by 1.5% on average. Its competing phases and elements may have used any of our builds. Put on one zero, their energies agreed within 0.13 meV per atom in nine of ten, but about one magnetic run in fifty ended in another state."}, "notes": ["The values with spin–orbit coupling rest on a further run, with no atom moved. All the others leave it out.", "The hull is built from a list of measured and predicted phases of these elements, in the same method. Most of those were relaxed by a learned potential and then loosely by DFT, which in a few left the potential's cell as it was.", "In our tests the cohesive energies of 22 transition metals missed by 0.4 eV per atom on average, and a compound carries its elements' errors in proportion.", "The states at the Fermi level are averaged over about 0.1 eV.", "A label such as Au1 counts that element's sites, in the structure's order.", "The formation energy is relative to fcc Ag, fcc Au and diamond Ge.", "Our list of phases has no other structure of this formula, so none was compared."], "structure": {"cell": {"a": 8.004, "b": 14.16, "c": 2.842}, "sites": [["Ag", "4i", 0, 0.1843, 0], ["Au", "4g", 0.1713, 0, 0], ["Au", "8q", 0.1799, 0.3393, 0.5], ["Ge", "2c", 0.5, 0, 0.5]], "relaxed_in": "r²SCAN", "before_relaxation": {"source": "a calculated one from the Alexandria database", "space_group": "C2/m", "cell": {"a": 14.397, "b": 7.964, "c": 2.918, "beta": 94.74}, "sites": [["Ag", "4i", 0.3162, 0, 0.0151], ["Au", "4g", 0, 0.3244, 0], ["Au", "8j", 0.1609, 0.1803, 0.5012], ["Ge", "2c", 0, 0, 0.5]]}}, "values": {"formation_energy_eV_per_atom": 0.034, "energy_above_hull_meV_per_atom": 87, "cohesive_energy_eV_per_atom": 3.32, "band_gap_eV": 0.0, "states_at_fermi_level_per_eV_per_atom": 0.31, "unenhanced_sommerfeld_coefficient_mJ_per_K2_per_mol_of_atoms": 0.73, "density_g_per_cm3": 15.16, "volume_Å3_per_atom": 17.9, "magnetic_order": "none", "formation_energy_with_spin_orbit_eV_per_atom": 0.036, "band_gap_with_spin_orbit_eV": 0.0, "states_at_fermi_level_with_spin_orbit_per_eV_per_atom": 0.32, "dimensions_of_bonding": 3, "is_polar": false, "nearest_neighbours_Å": {"Au–Ge": 2.69, "Au–Au": 2.74, "Ag–Ag": 2.84}, "neighbours": {"Ag": "2 Ag at 2.84 Å and 10 Au (6 at 2.95 and 4 at 2.99 Å)", "Au1": "7 Au (1 at 2.74, 2 at 2.84 and 4 at 2.93 Å), 2 Ag at 2.95 Å and 2 Ge at 2.99 Å", "Au2": "1 Ge at 2.69 Å, 6 Au at 2.77 to 2.93 Å and 4 Ag (2 at 2.95 and 2 at 2.99 Å)", "Ge": "8 Au (4 at 2.69 and 4 at 2.99 Å) and 2 Ge at 2.84 Å"}, "lowest_mixture_of_other_formulas": [{"formula": "AgAu3", "space_group": "Pm-3m", "share_of_atoms": 0.889, "formation_energy_eV_per_atom": -0.06, "structure_is_from": "the Materials Project"}, {"formula": "Ge", "share_of_atoms": 0.111}], "energy_above_that_mixture_meV_per_atom": 87}, "notes_on_the_results": {"notes": ["DFT reaches this structure both by itself and after a learned potential has taken the relaxation's first steps. No distortion of lower symmetry was looked for, except any that an order of spins or orbitals brings, so the crystal may be unstable against one.", "The crystal's relaxation began in space group C2/m with 9 atoms in the primitive cell, and ended within 0.03 Å of the higher symmetry of space group Cmmm.", "No lower state came from starting with parallel spins."]}, "run_times": {"relaxation_and_ground_state": ["The learned potential PET-MAD, first guess at the structure, which DFT may not use (9 atoms): 14 s on 4 vCPUs (Intel Xeon).", "r²SCAN single point, 3 runs (9 atoms): from 14 s (216 k-points, light settings) to 32 s (64 k-points, spin-polarised) on 4 vCPUs (Intel Xeon), summing to 69 s.", "r²SCAN single point, 2 runs (9 atoms, 216 k-points, spin-polarised, light settings): 6 to 7 s each on 16 vCPUs (AMD EPYC).", "r²SCAN relaxation, 4 runs (9 atoms): from 10 s (96 k-points, 5 steps) to 32 s (240 k-points, 6 steps) on 16 vCPUs, summing to 75 s.", "r²SCAN relaxation (9 atoms, 96 k-points, 2 steps): 15 s on 4 vCPUs (Intel Xeon).", "r²SCAN single point with band energies (9 atoms, 270 k-points, bands at 363 k-points): 30 s on 16 vCPUs (Intel Xeon).", "r²SCAN single point with density of states (9 atoms, 112 k-points, 896-point k-mesh for the density of states): 13 s on 16 vCPUs (Intel Xeon).", "r²SCAN+SOC single point with density of states (9 atoms, 112 k-points, 896-point k-mesh for the density of states): 74 s on 16 vCPUs (Intel Xeon).", "Together these used 61 vCPU-minutes."]}}